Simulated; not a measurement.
{"formula": "CaLaPt4In2", "space_group": "P-6m2", "property": "relaxed structure and formation energy", "method": {"name": "r²SCAN", "program": "our DFT code", "known_error": "On alloys and other crystals with few anions or none in our tests, it missed measured formation enthalpies by 0.05 eV per atom and volumes by 1.5% on average. Its competing phases and elements may have used any of our builds. Put on one zero, their energies agreed within 0.13 meV per atom in nine of ten, but about one magnetic run in fifty ended in another state."}, "notes": ["A learned potential took the relaxation's first steps, and DFT finished it. No distortion of lower symmetry was looked for, except any that an order of spins or orbitals brings, so the crystal may be unstable against one.", "The values with spin–orbit coupling rest on a further run, with no atom moved. All the others leave it out. In our tests on six compounds, our DFT code and VASP differed by 0.01 eV per atom on average in the coupling's effect on the formation energy.", "The hull is built from a list of measured and predicted phases of these elements, in the same method. Most of those were relaxed by a learned potential and then loosely by DFT, which in a few left the potential's cell as it was.", "In our tests the cohesive energies of 22 transition metals missed by 0.4 eV per atom on average, and a compound carries its elements' errors in proportion.", "The states at the Fermi level are averaged over about 0.1 eV.", "A label such as Pt1 counts that element's sites, in the structure's order.", "Our list of phases has no other structure of this formula, so none was compared."], "values": {"formation_energy_eV_per_atom": -0.921, "energy_above_hull_meV_per_atom": 49, "cohesive_energy_eV_per_atom": 5.11, "band_gap_eV": 0.0, "states_at_fermi_level_per_eV_per_atom": 0.39, "unenhanced_sommerfeld_coefficient_mJ_per_K2_per_mol_of_atoms": 0.93, "density_g_per_cm3": 11.65, "volume_Å3_per_atom": 21.18, "magnetic_order": "none", "formation_energy_with_spin_orbit_eV_per_atom": -0.879, "band_gap_with_spin_orbit_eV": 0.0, "states_at_fermi_level_with_spin_orbit_per_eV_per_atom": 0.4, "dimensions_of_bonding": 3, "is_polar": false, "nearest_neighbours_Å": {"Pt–In": 2.74, "Ca–Pt": 3.05, "La–Pt": 3.09}, "neighbours": {"Ca": "8 Pt at 3.05 Å and 6 In at 3.44 Å", "La": "8 Pt (6 at 3.09 and 2 at 3.12 Å) and 6 In at 3.60 Å", "Pt1": "3 In at 2.79 Å, 1 Ca at 3.05 Å, 4 Pt (3 at 3.08 and 1 at 3.14 Å) and 3 La at 3.09 Å", "Pt2": "3 In at 2.74 Å, 4 Pt (1 at 3.00 and 3 at 3.08 Å), 3 Ca at 3.05 Å and 1 La at 3.12 Å", "In": "6 Pt (3 at 2.74 and 3 at 2.79 Å), 3 Ca at 3.44 Å and 3 La at 3.60 Å"}, "lowest_mixture_of_other_formulas": [{"formula": "LaPt2In2", "space_group": "P2_1/m", "share_of_atoms": 0.625, "formation_energy_eV_per_atom": -0.937, "structure_is_by_analogy": true}, {"formula": "CaPt2", "space_group": "Fd-3m", "share_of_atoms": 0.375, "formation_energy_eV_per_atom": -1.024, "structure_is_from": "the Materials Project"}], "energy_above_that_mixture_meV_per_atom": 49}, "structure": {"cell": {"a": 4.601, "c": 9.241}, "sites": [["Ca", "1a", 0, 0, 0], ["La", "1d", "1/3", "2/3", 0.5], ["Pt", "2g", 0, 0, 0.3301], ["Pt", "2h", "1/3", "2/3", 0.1621], ["In", "2i", "2/3", "1/3", 0.2364]], "relaxed_in": "r²SCAN", "before_relaxation": {"source": "a calculated one from the Open Quantum Materials Database", "space_group": "P-6m2", "cell": {"a": 4.646, "c": 9.187}, "sites": [["Ca", "1a", 0, 0, 0], ["La", "1d", "1/3", "2/3", 0.5], ["Pt", "2g", 0, 0, 0.3344], ["Pt", "2h", "1/3", "2/3", 0.1612], ["In", "2i", "2/3", "1/3", 0.237]]}}, "notes_on_the_results": {"notes": ["The formation energy is relative to fcc Ca, double hcp La, fcc Pt and tetragonal In.", "No lower state came from starting with parallel spins."]}, "run_times": {"relaxation_and_ground_state": ["The learned potential PET-MAD, first guess at the structure, which DFT may not use (8 atoms): 12 s on 4 vCPUs (AMD EPYC).", "Our DFT code, r²SCAN single point, 5 runs (8 atoms): from 9 s (256 k-points, light settings) to 21 s (726 k-points) on 4 vCPUs (AMD EPYC), summing to 72 s.", "Our DFT code, r²SCAN relaxation (8 atoms, 256 k-points, 5 steps): 24 s on 4 vCPUs (AMD EPYC).", "Our DFT code, r²SCAN single point with band energies (8 atoms, 405 k-points, bands at 114 k-points): 29 s on 4 vCPUs (AMD EPYC).", "Our DFT code, r²SCAN single point with density of states (8 atoms, 196 k-points, 1,568-point k-mesh for the density of states): 25 s on 4 vCPUs (AMD EPYC).", "Our DFT code, r²SCAN+SOC single point with density of states (8 atoms, 196 k-points, 1,568-point k-mesh for the density of states): 24 s on 16 vCPUs (AMD EPYC).", "Together these used 17 vCPU-minutes."]}}